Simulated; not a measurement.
{"formula": "AgCrS2", "space_group": "R-3m", "property": "electric field gradients and quadrupole couplings", "method": {"name": "r²SCAN", "program": "dft", "known_error": "In our tests on 74 crystals, none a known magnet or with a U, 83 quadrupole couplings lay typically 10% from the measured ones, but small ones can be far off, and in four salts with nearly degenerate d orbitals Fe's Mössbauer splittings were mostly 1.6 to 3 times too large."}, "notes": ["The gradients are for atoms at rest. Vzz is the tensor's principal value of largest size. A coupling is the size of eQVzz/h, for the isotope's tabulated quadrupole moment Q (Stone, IAEA, INDC(NDS)-0833, 2021).", "The gradients are those of the magnetic state, whose order, uneven filling of the orbitals or slight distortion can give a site a gradient or an asymmetry that the structure's symmetry forbids. Where it makes a site's atoms differ, the largest is given. An NQR line leaves out the hyperfine field of that order, which would split it.", "The remaining notes are on the crystal's structure and ground state.", "r²SCAN can choose the wrong magnetic order, or give one to a crystal that really has none."], "caution": "The crystal's structure or ground state is in some doubt; see the notes after the results.", "values": {"sites": {"Ag": {"Vzz_1e21_V_per_m2": -21.1, "asymmetry": 0.0}, "Cr": {"Vzz_1e21_V_per_m2": 1.26, "asymmetry": 0.0, "isotope": "53Cr", "quadrupole_coupling_size_MHz": 4.57, "highest_NQR_line_MHz": 2.29}, "S": {"Vzz_1e21_V_per_m2": 4.17, "asymmetry": 0.0, "Vzz_axis": "along c (towards a neighbouring Ag)", "isotope": "33S", "quadrupole_coupling_size_MHz": 7.0, "highest_NQR_line_MHz": 3.5}}}, "structure": {"cell": {"a": 3.528, "c": 21.802}, "sites": [["Ag", "3a", 0, 0, 0], ["Cr", "3b", 0, 0, 0.5], ["S", "6c", 0, 0, 0.1083]], "relaxed_in": "r²SCAN", "starting_structure": "a calculated one from the Alexandria database"}, "ground_state": {"method": "r²SCAN", "program": "dft", "energy_above_hull_meV_per_atom": 0, "magnetic_order": "antiferromagnetic"}, "notes_on_the_results": {"notes": ["By Löwdin's projections, S's p orbital along the axis of Vzz holds 1.55 electrons, and the two across it 1.61 each on average. These counts move charge from anions to cations, so they compare only between sites with like neighbours, and to about 0.03 electron. In our tests an imbalance of under 0.2 electron followed the gradient poorly.", "The remaining notes are on the crystal's structure and ground state.", "Without a U, the gap in r²SCAN of a compound with moments on an open d shell can be several times too narrow."]}, "run_times": {"this_property": ["r²SCAN single point with electric field gradients (8 atoms, 800 k-points, spin-polarised): 21 s on 16 vCPUs (AMD EPYC).", "r²SCAN single point (8 atoms, 800 k-points, spin-polarised): 22 s on 16 vCPUs (AMD EPYC).", "Together these used 11 vCPU-minutes."]}}